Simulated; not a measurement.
{"formula": "C13H9CoNO5", "space_group": "C2/c", "property": "band gap", "method": {"name": "HSE06, without phonons or spin–orbit coupling", "program": "dft", "known_error": "In our tests on 44 magnetic insulators of 3d metals, HSE06 missed the measured gap, mostly an edge of absorption, by 0.7 eV on average, and was usually too wide."}, "notes": ["Excitations within a partly filled d shell can absorb light far below this gap.", "Coordinates of k are in the reciprocal axes of the conventional cell.", "The remaining notes are on the crystal's structure and ground state.", "r²SCAN+rVV10 can choose the wrong magnetic order, or give one to a crystal that really has none."], "caution": "The crystal's structure or ground state is in some doubt; see the notes after the results.", "values": {"band_gap_eV": 3.05, "gap_type": "direct", "valence_top_at": "zone-boundary point k = (0.5, 0.5, 0)", "conduction_bottom_at": "zone-boundary point k = (0.5, 0.5, 0)", "least_direct_gap_eV": 3.05}, "structure": {"cell": {"a": 19.941, "b": 9.177, "c": 6.992, "beta": 106.45}, "sites": [["N", "4e", 0, 0.2593, 0.25], ["H", "4e", 0, 0.6755, 0.25], ["H", "8f", 0.1125, 0.464, 0.8439], ["H", "8f", 0.1068, 0.2604, 0.3365], ["H", "8f", 0.1851, 0.1355, 0.2142], ["H", "8f", 0.1929, 0.2741, 0.638], ["Co", "4a", 0, 0, 0], ["C", "4e", 0, 0.5576, 0.25], ["C", "8f", 0.0617, 0.3304, 0.3003], ["C", "8f", 0.0625, 0.4805, 0.302], ["C", "8f", 0.1073, 0.1513, 0.8332], ["C", "8f", 0.1814, 0.2014, 0.918], ["C", "8f", 0.2137, 0.1875, 0.1224], ["C", "8f", 0.2183, 0.2637, 0.7963], ["O", "4e", 0, 0.1143, 0.25], ["O", "8f", 0.071, 0.143, 0.954], ["O", "8f", 0.0865, 0.1249, 0.6488]], "relaxed_in": "r²SCAN+rVV10", "starting_structure": "a measured one from the Crystallography Open Database"}, "ground_state": {"method": "r²SCAN+rVV10", "program": "dft", "energy_above_hull_meV_per_atom": 252, "band_gap_eV": 1.22, "magnetic_order": "ferromagnetic", "kind_of_order_is_decided_in_this_method": false}, "notes_on_the_results": {"notes": ["Both edges belong to the minority spin.", "The remaining notes are on the crystal's structure and ground state.", "The crystal's relaxation moved far from the starting structure.", "The magnetic order is undecided, since the lowest states are too close to rank with confidence."]}, "run_times": {"this_property": ["HSE06 single point with band energies (58 atoms, 15 k-points, bands at 5 k-points, spin-polarised): 3.4 min on 16 vCPUs (AMD EPYC)."]}}